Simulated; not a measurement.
{"formula": "Fr3MnF6", "space_group": "I4/mmm", "property": "relaxed structure and formation energy", "method": {"name": "r²SCAN+U (U = 1.7 eV on Mn)", "program": "dft", "known_error": "On oxides and halides with a U in our tests, it missed measured formation enthalpies by 0.03 eV per atom and volumes by 1% on average."}, "notes": ["DFT took every step of the relaxation. No distortion of lower symmetry was looked for, except any that an order of spins or orbitals brings, so the crystal may be unstable against one.", "The values with spin–orbit coupling rest on a further run, with no atom moved and the spins started along c. All the others leave it out.", "The hull is built from a list of measured and predicted phases of these elements, in the same method. Most of those were relaxed by a learned potential and then loosely by DFT, which in a few left the potential's cell as it was.", "The energies of the metals with a U, and of O₂, F₂ and Cl₂, each have a shift that is fitted to measured formation enthalpies.", "In our tests on fluorides of Cr and Co, the method favoured the metal's higher valence by about 0.2 eV per metal atom, which bears on the energy above the hull.", "A label such as Fr1 counts that element's sites, in the structure's order.", "The formation energy is relative to bcc Fr (a calculated form, as the solid has never been made), Mn's fitted energy and F₂'s fitted energy.", "Nearly all the compounds of Fr from which the hull is built are copies of like elements' compounds, so a missing competing phase is likelier than usual.", "Francium has no stable isotope, so this crystal is radioactive.", "In our tests on five chlorides and bromides, the gap in r²SCAN with a U was up to 1.5 eV too narrow. We have tested no fluoride, whose gap may be several eV too narrow.", "r²SCAN+U can choose the wrong magnetic order, or give one to a crystal that really has none.", "With a U, an order of the d orbitals can distort a crystal far more than it really does."], "caution": "Some of these results are doubtful; see the notes after them.", "values": {"formation_energy_eV_per_atom": -2.914, "energy_above_hull_meV_per_atom": 13, "band_gap_eV": 1.64, "gap_is_direct": false, "least_direct_gap_eV": 1.71, "density_g_per_cm3": 6.22, "volume_Å3_per_atom": 22.35, "magnetic_order": "ferromagnetic", "kind_of_order_is_decided_in_this_method": false, "net_moment_μB_per_formula_unit": 4.0, "formation_energy_with_spin_orbit_eV_per_atom": -2.915, "band_gap_with_spin_orbit_eV": 1.63, "dimensions_of_bonding": 3, "is_polar": false, "nearest_neighbours_Å": {"Mn–F": 1.87, "Fr–F": 2.87}, "neighbours": {"Fr1": "6 F at 2.87 Å [FrF₆ octahedron]", "Fr2": "12 F (4 at 3.37 and 8 at 3.47 Å) [distorted FrF₁₂ cuboctahedron]", "Mn": "6 F (4 at 1.87 and 2 at 2.10 Å) [MnF₆ octahedron, uneven bonds]", "F1": "1 Mn at 2.10 Å and 5 Fr (1 at 2.87 and 4 at 3.37 Å)", "F2": "1 Mn at 1.87 Å and 5 Fr (1 at 2.87 and 4 at 3.47 Å)"}, "lowest_mixture_of_other_formulas": [{"formula": "Fr2MnF5", "space_group": "P4/mmm", "share_of_atoms": 0.8, "formation_energy_eV_per_atom": -2.965, "structure_is_by_analogy": true}, {"formula": "FrF", "space_group": "Fm-3m", "share_of_atoms": 0.2, "formation_energy_eV_per_atom": -2.771, "structure_is_by_analogy": true}], "energy_above_that_mixture_meV_per_atom": 13}, "structure": {"cell": {"a": 6.704, "c": 9.946}, "sites": [["Fr", "2a", 0, 0, 0], ["Fr", "4d", 0, 0.5, 0.25], ["Mn", "2b", 0, 0, 0.5], ["F", "4e", 0, 0, 0.2885], ["F", "8h", 0.3025, 0.3025, 0]], "relaxed_in": "r²SCAN+U (U = 1.7 eV on Mn)", "before_relaxation": {"source": "a guess, made by putting other elements into another crystal's structure, with its cell estimated from like compounds, by learned potentials and a fit to DFT's volumes", "space_group": "Fm-3m", "cell": {"a": 9.635}, "sites": [["Fr", "4a", 0, 0, 0], ["Fr", "8c", 0.25, 0.25, 0.25], ["Mn", "4b", 0.5, 0.5, 0.5], ["F", "24e", 0.2944, 0, 0]]}}, "notes_on_the_results": {"notes": ["The lowest orders that were compared lie within 1 meV per magnetic atom of each other, so in this method the crystal would order only below about 10 K, if at all, unless other pairs of spins couple more strongly.", "The crystal's relaxation began in space group Fm-3m with 10 atoms in the primitive cell, and didn't keep that symmetry.", "Another structure of this formula, one built by analogy in space group P2_1/c, lies 5 meV per atom below the crystal. That structure has a formation energy of −2.919 eV per atom and 22.1 Å³ per atom, and is listed with 20 atoms in its primitive cell. On its own mesh of k-points, that structure's gap is 1.8 eV in r²SCAN+U (a full calculation may find another magnetic order, and a gap that differs by about 1 eV).", "The magnetic order is undecided, since the lowest states are too close to rank with confidence.", "The gap depends on the order: in r²SCAN+U and on the same k-points, another state, with opposed spins and no net moment, has a gap that is 0.24 eV wider.", "Occupations of the d shells' natural orbitals, out of 1 for each spin, with U = 1.7 eV on Mn: Mn, majority 1.00 × 2, 0.99 × 2, 0.35 and minority 0.21, 0.14, 0.08, 0.06 × 2.", "The electrons with a U may settle in several states, and this is the lowest that a search found in this cell. The orbitals with a U have less symmetry than the starting structure, and the atoms were free to follow.", "The band gap is indirect, from the zone-boundary point k = (0.5, 0, 0.5) to Γ. Both edges of the gap belong to the majority spin. The least direct gap within one spin lies at the zone-boundary point k = (0.5, 0.5, 0.5). Here k is in the reciprocal axes of the conventional cell."]}, "run_times": {"relaxation_and_ground_state": ["r²SCAN+U single point, 16 runs (spin-polarised): from 14 s (10 atoms, 3×3×3 k-mesh, light settings) to 65 s (10 atoms, 200 k-points) on 4 vCPUs (Intel Xeon), summing to 9.2 min.", "r²SCAN+U single point, 2 runs (20 atoms, spin-polarised): 9 s (32 k-points, light settings) and 55 s (108 k-points) on 16 vCPUs.", "r²SCAN+U search for the lowest filling of the orbitals, 3 runs (10 atoms, 16 k-points, spin-polarised, light settings): 14 s to 2.3 min each on 4 vCPUs (Intel Xeon), summing to 2.9 min.", "r²SCAN+U relaxation, 2 runs (10 atoms, spin-polarised): 56 s (75 k-points, 9 steps) and 57 s (5×5×5 k-mesh, 6 steps) on 16 vCPUs (Intel Xeon).", "r²SCAN+U single point with band energies, 2 runs (10 atoms, 6×6×6 k-mesh, bands at 34 k-points, spin-polarised): 27 to 28 s each on 16 vCPUs (Intel Xeon).", "r²SCAN+U single point with band energies, 2 runs (10 atoms, spin-polarised): 29 s (3×3×3 k-mesh, bands at 15 k-points) and 62 s (6×6×6 k-mesh, bands at 11 k-points) on 4 vCPUs (Intel Xeon).", "r²SCAN+U+SOC single point with band energies (10 atoms, 3×3×3 k-mesh, bands at 15 k-points): 55 s on 16 vCPUs (Intel Xeon).", "Together these used 2.2 vCPU-hours."]}}